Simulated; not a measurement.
{"formula": "TlNdSe2", "space_group": "R-3m", "property": "dielectric response", "method": {"name": "r²SCAN perturbation theory for the field, and r²SCAN+rVV10 finite displacements for the vibrations, at 0 K", "program": "our DFT code", "known_error": "In our tests against measurements, in r²SCAN, electronic permittivities of main-group and closed-shell compounds were typically 4% too high (65 crystals), and static ones from 20 to 40 were 16% off (20, mostly measured at room temperature), but no tested crystal had 4f in the core without being an oxide."}, "notes": ["In our tests on crystals that have gaps under 1.5 eV and no Pb or Bi, the electronic permittivity was up to 40% off.", "The indices and the reflectance, at normal incidence, hold well below the gap and above the vibrations, and the polarisability is by Clausius and Mossotti's relation. A single permittivity is a mean over directions, and the single index and the reflectance follow from the mean electronic permittivity. The principal indices are listed lowest first, and the birefringence is their spread.", "Tensors have x along a and y in the plane of a and b, and a Born tensor is that of the atom at its site's listed position, with a row for each direction of the field.", "The listed frequencies are harmonic, at Γ and transverse, with each degenerate set given once. Stability away from Γ wasn't calculated.", "The values leave out spin–orbit coupling.", "The remaining notes are on the crystal's structure and ground state.", "Nd is calculated as trivalent, with its 4f electrons held in the core, so their moment and levels are left out. Its PAW file is pslibrary's, regenerated with an added f projector that was set by agreement with VASP.", "The gap in r²SCAN+rVV10 is typically 20 to 30% too narrow, by our tests.", "The ground state's values with spin–orbit coupling are our DFT code's without it, plus the changes that VASP finds in r²SCAN, since our DFT code can't add it with our PAW files that hold 4f electrons in the core."], "values": {"static_permittivity": 21.0, "electronic_permittivity": 7.49, "ionic_permittivity": 13.5, "refractive_index": 2.74, "principal_refractive_indices": [2.719, 2.719, 2.77], "birefringence": 0.051, "reflectance_below_the_gap": 0.216, "electronic_polarisability_Å3_per_formula_unit": 19.8, "static_permittivity_tensor": [[19.6, 0, 0], [0, 19.6, 0], [0, 0, 23.7]], "electronic_permittivity_tensor": [[7.39, 0, 0], [0, 7.39, 0], [0, 0, 7.68]], "born_charges_e": [{"site": "Tl", "mean": 2.16, "tensor": [[1.72, 0, 0], [0, 1.72, 0], [0, 0, 3.06]]}, {"site": "Nd", "mean": 3.88, "tensor": [[4.4, 0, 0], [0, 4.4, 0], [0, 0, 2.84]]}, {"site": "Se", "mean": -3.02, "tensor": [[-3.06, 0, 0], [0, -3.06, 0], [0, 0, -2.95]]}], "infrared_active_frequencies_cm-1": [45, 66, 123, 161], "permittivity_that_each_adds": [1.46, 4.42, 6.69, 0.94], "other_optical_frequencies_cm-1": [129, 158], "highest_polar_longitudinal_frequency_cm-1": 195}, "structure": {"cell": {"a": 4.277, "c": 23}, "sites": [["Tl", "3a", 0, 0, 0], ["Nd", "3b", 0, 0, 0.5], ["Se", "6c", 0, 0, 0.2379]], "relaxed_in": "r²SCAN+rVV10", "starting_structure": "a calculated one from the Materials Project"}, "ground_state": {"method": "r²SCAN+rVV10", "program": "our DFT code", "energy_above_hull_meV_per_atom": 0, "magnetic_order_without_4f_moments": "none"}, "notes_on_the_results": {"notes": ["Of the 13.5 that the ions add to the mean permittivity, 6.69 comes from the vibration at 123 cm⁻¹ (kinetic energy 53% Se and 47% Nd), 4.42 from that at 66 cm⁻¹ (57% Tl and 36% Se) and 1.46 from that at 45 cm⁻¹ (59% Tl, 25% Nd and 16% Se). The polar vibrations' mean frequency, weighted by what each adds and taken over inverse squares, is 78 cm⁻¹.", "The lowest optical vibration's kinetic energy is 59% Tl, 25% Nd and 16% Se, and the highest one's 64% Nd and 33% Se.", "The structure's symmetry forbids piezoelectricity."]}, "run_times": {"this_property": ["Our DFT code, r²SCAN+rVV10 finite-difference Γ-point phonons with their ground state (4 atoms, 196 k-points): 56 s on 16 vCPUs (AMD EPYC).", "Our DFT code, r²SCAN DFPT permittivity and Born charges with their ground state (4 atoms, 196 k-points, 256-point k-mesh for the field's response in a reduced basis, 2,160-point k-mesh for the sum of the electric susceptibility): 4.0 min on 4 vCPUs (AMD EPYC).", "Together these used 31 vCPU-minutes."]}}